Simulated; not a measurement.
{"formula": "C14H12AgN3O5", "space_group": "P-1", "property": "effective masses", "method": {"name": "r²SCAN+rVV10 without spin–orbit coupling or phonons, as the bare bands' conductivity masses, averaged over each edge's carriers at 300 K", "program": "The DFT code and BoltzTraP2 26.3.1"}, "notes": ["A carrier's mass is the harmonic mean over directions.", "The distance to the next band is the least at one k-point, among the states within 0.1 eV of the edge.", "A density-of-states mass gives the effective density of states at 300 K, and can lie under the conductivity mass where a band isn't parabolic.", "Values are capped at 50 mₑ. A heavier mass is only rough, and the interpolation's noise can make it far too light.", "Coordinates of k are in the reciprocal axes of the conventional cell.", "The remaining notes are on the crystal's structure and ground state.", "r²SCAN+rVV10 puts Cu's and Ag's filled d levels too high, so such a compound's gap is typically 0.6 to 1.1 eV too narrow, and can close."], "caution": "Some of these results are doubtful; see the notes after them.", "structure": {"cell": {"a": 6.566, "b": 10.096, "c": 10.567, "alpha": 104.3, "beta": 92.48, "gamma": 94.09}, "sites": [["Ag", "2i", 0.2062, 0.3174, 0.1404], ["C", "2i", 0.1177, 0.675, 0.5061], ["C", "2i", 0.1793, 0.6409, 0.282], ["C", "2i", 0.1974, 0.7839, 0.2954], ["C", "2i", 0.2312, 0.8304, 0.1862], ["C", "2i", 0.2386, 0.5963, 0.0629], ["C", "2i", 0.2534, 0.7373, 0.0654], ["C", "2i", 0.2655, 0.4972, 0.9423], ["C", "2i", 0.252, 0.0336, 0.7224], ["C", "2i", 0.2936, 0.7808, 0.9502], ["C", "2i", 0.2724, 0.2709, 0.8303], ["C", "2i", 0.3078, 0.544, 0.83], ["C", "2i", 0.3221, 0.6871, 0.8364], ["C", "2i", 0.3163, 0.3071, 0.7129], ["C", "2i", 0.3347, 0.4436, 0.7143], ["O", "2i", 0.1408, 0.5838, 0.3811], ["O", "2i", 0.1764, 0.1578, 0.2482], ["O", "2i", 0.2824, 0.0999, 0.4226], ["O", "2i", 0.2504, 0.1409, 0.8402], ["O", "2i", 0.3785, 0.3019, 0.3971], ["N", "2i", 0.1994, 0.5511, 0.1699], ["N", "2i", 0.2495, 0.3628, 0.9409], ["N", "2i", 0.2818, 0.1877, 0.3581], ["H", "2i", -0.0004, 0.7438, 0.4985], ["H", "2i", 0.071, 0.6103, 0.5699], ["H", "2i", 0.1858, 0.8565, 0.3883], ["H", "2i", 0.1334, 0.0437, 0.6505], ["H", "2i", 0.2391, 0.9396, 0.1928], ["H", "2i", 0.2637, 0.7335, 0.5433], ["H", "2i", 0.216, 0.9391, 0.7515], ["H", "2i", 0.3041, 0.89, 0.9561], ["H", "2i", 0.3565, 0.7185, 0.7483], ["H", "2i", 0.3367, 0.2299, 0.6241], ["H", "2i", 0.3719, 0.4743, 0.626], ["H", "2i", 0.4015, 0.034, 0.6808]], "relaxed_in": "r²SCAN+rVV10", "starting_structure": "a measured one from the Crystallography Open Database"}, "values": {"electron_mass_mₑ": 12, "electron_masses_by_direction_mₑ": {"along a": 4.5, "at 5° from c": 37, "at 5° from the normal to the ac plane": "over 50"}, "electron_density_of_states_mass_mₑ": 8.1, "effective_density_of_conduction_states_at_300_K_per_cm3": 5.8e+20, "conduction_bottom_at": "zone-boundary point k = (0, 0.5, −0.5)", "distance_to_the_next_conduction_band_eV": 0.27, "hole_mass_mₑ": 35, "hole_masses_by_direction_mₑ": {"at 3° from a": 21, "along c": 31, "at 2° from the normal to the ac plane": "over 50"}, "hole_density_of_states_mass_mₑ": 15, "effective_density_of_valence_states_at_300_K_per_cm3": 1.5e+21, "valence_top_at": "zone-boundary point k = (0.5, −0.5, 0.5)", "distance_to_the_next_valence_band_eV": 0.0}, "ground_state": {"method": "r²SCAN+rVV10", "program": "dft", "energy_above_hull_meV_per_atom": 353, "magnetic_order": "none"}, "notes_on_the_results": {"notes": ["Electrons, whose edge lies at the zone-boundary point k = (0, 0.5, −0.5): 4.50 mₑ along a, 37.0 at 5° from c and 340 at 5° from the normal to the ac plane, with a harmonic mean of 11.9. Their density-of-states mass, with all bands and valleys, is 8.12 mₑ. At the edge's own wavevector, the next band lies 0.57 eV higher. Among the states within 0.1 eV of the edge, that vertical distance falls to about 0.27 eV.", "Holes, whose edge lies at the zone-boundary point k = (0.5, −0.5, 0.5): 21.1 mₑ at 3° from a, 31.3 along c and 190 at 2° from the normal to the ac plane, with a harmonic mean of 35.4. Their density-of-states mass, with all bands and valleys, is 15.4 mₑ. At the edge's own wavevector, the next band lies 0.01 eV lower. Among the states within 0.1 eV of the edge, that vertical distance falls to zero.", "HSE06 puts the valence top at zone-boundary point k = (0.5, −0.5, 0), so the holes' masses may differ from these.", "The remaining notes are on the crystal's structure and ground state.", "Its volume ends 7% smaller than in the measured structure from which it began. The calculation leaves out thermal and zero-point expansion."], "on_the_method": {"known_error": "We have no test on crystals of molecules or on bands as narrow as its electrons' and holes', whose masses depend strongly on the functional, and whose real carriers often hop as small polarons."}}, "run_times": {"this_property": ["r²SCAN+rVV10 single point with band energies, 4 runs (70 atoms, 18 k-points): from 22 s (bands at 43 k-points) to 1.9 min (bands at 320 k-points) on 16 vCPUs, summing to 4.4 min.", "BoltzTraP2, band interpolation and Boltzmann transport (70 atoms, 8 bands, 217 irreducible k-points): 3 s on 4 vCPUs (AMD EPYC).", "Together these used 71 vCPU-minutes."]}}